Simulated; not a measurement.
{"formula": "Ga2O3", "space_group": "C2/m", "property": "Seebeck coefficient against doping and temperature", "of": {"carriers": "electrons"}, "method": {"name": "Boltzmann equation at a constant relaxation time, on r²SCAN's bands with spin–orbit coupling", "program": "The DFT code and BoltzTraP2 26.3.1", "known_error": "In our only tests with gaps over 1 eV in r²SCAN, on three oxides and TiCoSb, whose gaps reach 2.2 eV, it fell short of all 14 measured coefficients, typically by a third."}, "notes": ["BoltzTraP2 interpolated the bands from 368 k-points that symmetry leaves distinct, and misses further points near the edges by about 1 meV.", "Each mass is that of one parabolic band with as many electrons and the same conductivity or Seebeck coefficient.", "The values without an axis are for grains of all orientations side by side. In so low a symmetry the axes are the conductivity's principal ones, which are found anew at each doping and temperature.", "While one sign of carrier conducts, the coefficient depends on how the relaxation time changes with energy, and not on its length. The second set of values has scattering in proportion to the density of states, which in doped crystals missed measurements by more, nearly always falling short, and sometimes had the wrong sign.", "The highest power factor is sought among the dopings of 10¹⁷ to 10²¹ per cm³ that give the coefficient the carriers' own sign, and leave the Fermi level within 0.5 eV of the gap.", "Doping only moves the Fermi level in the static crystal's bands, which is crude at 10²¹ per cm³. Phonon drag and polarons are left out, and whether the crystal can be so doped or so heated isn't calculated.", "The remaining notes are on the crystal's structure and ground state.", "The gap in r²SCAN is typically 20 to 30% too narrow, by our tests."], "caution": "Some of these results are doubtful; see the notes after them.", "structure": {"cell": {"a": 12.257, "b": 3.039, "c": 5.808, "beta": 103.8}, "sites": [["Ga", "4i", 0.0905, 0, 0.2948], ["Ga", "4i", 0.3413, 0, 0.1855], ["O", "4i", 0.1642, 0, 0.6091], ["O", "4i", 0.1733, 0, 0.0635], ["O", "4i", 0.4963, 0, 0.7562]], "relaxed_in": "r²SCAN", "starting_structure": "a measured one from the Crystallography Open Database"}, "values": {"net_doping_per_cm3": [1e+18, 1e+19, 1e+20, 1e+21], "seebeck_coefficient_microvolt_per_K": {"300 K": [-322, -143, -38, null], "600 K": [-412, -221, -74, null], "900 K": [-466, -272, -107, null]}, "seebeck_coefficient_with_scattering_by_density_of_states_microvolt_per_K": {"300 K": [-274, -105, -21, null], "600 K": [-362, -175, -44, null], "900 K": [-414, -222, -67, null]}, "seebeck_coefficient_by_axis_microvolt_per_K": {"best conducting": {"300 K": [-322, -143, -38, null], "600 K": [-412, -221, -74, null], "900 K": [-466, -272, -107, null]}, "second": {"300 K": [-322, -142, -38, null], "600 K": [-412, -221, -74, null], "900 K": [-466, -272, -106, null]}, "third": {"300 K": [-322, -143, -38, null], "600 K": [-412, -221, -75, null], "900 K": [-466, -272, -107, null]}}, "conductivity_over_relaxation_time_1e18_per_ohm_m_s": {"300 K": [0.1, 1.0, 9.3, null], "600 K": [0.1, 1.0, 9.2, null], "900 K": [0.098, 0.97, 9.0, null]}, "conductivity_over_relaxation_time_by_axis_1e18_per_ohm_m_s": {"best conducting": {"300 K": [0.11, 1.1, 9.6, null], "600 K": [0.1, 1.0, 9.5, null], "900 K": [0.1, 1.0, 9.3, null]}, "second": {"300 K": [0.1, 1.0, 9.2, null], "600 K": [0.1, 0.99, 9.1, null], "900 K": [0.097, 0.96, 8.9, null]}, "third": {"300 K": [0.1, 1.0, 9.2, null], "600 K": [0.099, 0.98, 9.1, null], "900 K": [0.096, 0.95, 8.9, null]}}, "fermi_level_above_the_conduction_band_bottom_eV": {"300 K": [-0.03, 0.05, 0.28, null], "600 K": [-0.12, 0.02, 0.27, null], "900 K": [-0.23, -0.03, 0.25, null]}, "conductivity_mass_in_electron_masses": {"300 K": [0.27, 0.27, 0.3, null], "600 K": [0.28, 0.28, 0.31, null], "900 K": [0.29, 0.29, 0.31, null]}, "seebeck_mass_in_electron_masses": {"300 K": [0.26, 0.26, 0.28, null], "600 K": [0.27, 0.27, 0.28, null], "900 K": [0.27, 0.27, 0.28, null]}, "highest_power_factor_over_relaxation_time_1e10_W_per_m_K2_s": {"300 K": 2.1, "600 K": 5.8, "900 K": 11}, "doping_at_that_power_factor_per_cm3": {"300 K": 1e+19, "600 K": 3e+19, "900 K": 6e+19}, "seebeck_coefficient_at_that_power_factor_microvolt_per_K": {"300 K": -130, "600 K": -135, "900 K": -134}, "gap_of_these_bands_eV": 3.02}, "ground_state": {"method": "r²SCAN", "program": "dft", "energy_above_hull_meV_per_atom": 0, "magnetic_order": "none"}, "notes_on_the_results": {"notes": ["The bands have a gap of 3.02 eV, against a gap of 3.02 eV without spin–orbit coupling.", "Within 0.3 eV of their bottom, the conduction bands have minima at Γ (one valley).", "A null Seebeck coefficient at one doping is where the Fermi level would lie over 0.5 eV beyond the gap, which wasn't calculated."]}, "run_times": {"this_property": ["r²SCAN+SOC single point with band energies, 3 runs (10 atoms, 96 k-points): from 39 s (bands at 54 k-points) to 69 s (bands at 238 k-points) on 16 vCPUs, summing to 2.8 min.", "BoltzTraP2, band interpolation and Boltzmann transport (10 atoms, 8 bands, 368 irreducible k-points): 9 s on 4 vCPUs (Intel Xeon).", "BoltzTraP2, band interpolation and search for valleys (10 atoms, 8 bands, 368 irreducible k-points): 5 s on 4 vCPUs (Intel Xeon).", "Together these used 46 vCPU-minutes."]}}